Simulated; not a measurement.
{"material": "Tl(0001) on In₂O₃(110) (bixbyite structure)", "family": "metal films on oxides and halides", "design": {"metal": "Tl(0001)", "substrate": "In2O3(110)"}, "interface": "Tl(0001) on In₂O₃(110) (bixbyite structure)", "metal_structure": "hcp", "model": "A clean film on a clean face, at 0 K. It is strained to a common cell with at least six of its atoms to a layer, and never to a smaller one or a multiple of that, even where the two lattices match, so it usually meets the face at many different sites. The work of adhesion is the work to part them, or twice the metal's surface energy if that is less. The contact angle follows from it by the Young–Dupré equation.", "method": "r²SCAN+rVV10 with PAW at 450 eV, in the DFT code. The learned potential PET-MAD searched for the face's reconstruction and the film's placing, and DFT relaxed the lowest that it found, with the ceramic's lower half held and the film's outer layers rigid. There is no dipole correction. Each material's crystal and surface energy, and an insulator's band edges, were calculated once beforehand, and aren't among this design's timed runs.", "check_against_measurements": {"summary": "The work of adhesion was compared with published wetting, mostly read at second hand (Harding 1970, Ogino 1973, Li 1992, Gladkikh 2015, and others). Nearly all is of liquid drops, whose works were divided by 0.78, the median ratio of the liquids' measured tensions to the calculated surface energies. On 46 pairs, changes were 0.73 J/m² off, against 0.84 for predicting none, but changes of substrate alone were no better than predicting none, and Fe, Co and Ni on silica came out about 1 J/m² too low. So the least change is supported only for a change of metal. A single contact angle, fitted to all pairs, does better, at 0.60. Pairs that reacted in the laboratory were left out, though some are allowed here, such as Ti on MgO. The angle was not scored, and the height and the barrier are unchecked. Three pairs that were found later, on Y₂O₃ and BaTiO₃, were missed by 0.4 to 0.6 J/m², and leave those figures nearly as they are. Only 16 of the listed crystals were compared, so the rest are unchecked, as are films of Sb, Bi and compounds.", "properties": {"work of adhesion": {"bar": "missed, with an error in a change of 0.73 J/m² where at most 0.45 was allowed, and 73% of signs right where 80% were needed", "least_change_taken_as_resolved": "0.8 J/m²"}}, "failed": {"a work of adhesion's change between two substrates": "an error in a change of 0.68 J/m², against a bar of 0.45 and 0.60 for predicting no change"}}, "warnings": ["A barrier below about 1 eV may be no barrier at all, since r²SCAN's Fermi level stops near its own conduction edge, which lies up to 0.8 eV below HSE06's."], "caution": "Some of these results are doubtful; see the notes after them.", "work_of_adhesion_J_per_m2": 0.94, "work_to_part_J_per_m2": 1.11, "work_to_part_before_sides_relax_J_per_m2": 1.46, "work_to_part_by_PET_MAD_J_per_m2": 0.83, "given_back_as_sides_relax_J_per_m2": {"film": 0.11, "ceramic": 0.24}, "contact_angle_degrees": 0, "metal_surface_energy_J_per_m2": 0.47, "ceramic_surface_energy_mean_of_both_faces_J_per_m2": 1.53, "first_layer_above_highest_ceramic_atom_angstrom": 2.39, "first_layer_to_nearest_ceramic_atom": {"Tl–O": {"least_angstrom": 2.38, "mean_angstrom": 3.04, "film_atoms": 15, "film_atoms_near_the_least": 8, "near_means_within_angstrom": 0.35}, "Tl–In": {"least_angstrom": 3.07, "mean_angstrom": 3.4, "film_atoms": 15, "film_atoms_near_the_least": 7, "near_means_within_angstrom": 0.35}}, "in_the_top_angstrom_of_a_cell_of_the_bare_face": "6 O and 4 In", "area_angstrom2": 145.1, "film_principal_strains": [-0.0323, -0.0519], "angle_as_laid_between_film_shortest_in_plane_bond_and_face_shortest_repeat_degrees": 19.5, "k_mesh": [3, 2, 1], "electron_barrier_with_HSE06_edges_eV": -0.11, "ceramic_HSE06_gap_on_its_mesh_eV": 2.65, "barrier_range_over_the_middle_atoms_eV": 0.34, "barrier_definition": "The bulk's HSE06 conduction edge, lined up on the electrostatic potential at the slab's middle atoms, less the slab's r²SCAN+rVV10 Fermi level. The range is the span of those atoms' line-ups. That span is between single sites of a thin, relaxed slab, and isn't the mean's error. In 173 test designs the innermost atoms alone moved the mean by at most about 0.25 eV.", "bulk_HSE06_and_r2SCAN_edges_seconds_on_16_CPUs": 905, "structure_relaxed_by_PET_MAD": {"cell_angstrom": [[8.772, 0.0, 0.0], [2.924, 16.54, 0.0], [0.0, 0.0, 35.441]], "elements": ["O", "O", "O", "O", "In", "In", "O", "O", "In", "In", "In", "In", "O", "O", "In", "In", "O", "O", "O", "O", "In", "In", "O", "O", "O", "O", "O", "O", "In", "In", "In", "In", "O", "O", "O", "O", "O", "O", "In", "In", "O", "O", "O", "O", "In", "In", "O", "O", "In", "In", "In", "In", "O", "O", "In", "In", "O", "O", "O", "O", "In", "In", "O", "O", "O", "O", "O", "O", "In", "In", "In", "In", "O", "O", "O", "O", "O", "O", "In", "In", "O", "O", "O", "O", "In", "In", "O", "O", "In", "In", "In", "In", "O", "O", "In", "In", "O", "O", "O", "O", "In", "In", "O", "O", "O", "O", "O", "O", "In", "In", "In", "In", "O", "O", "O", "O", "O", "O", "In", "In", "O", "O", "O", "O", "In", "In", "O", "O", "In", "In", "In", "In", "O", "O", "In", "In", "O", "O", "O", "O", "In", "In", "O", "O", "O", "O", "O", "O", "In", "In", "In", "In", "O", "O", "O", "O", "O", "O", "In", "In", "Tl", "Tl", "Tl", "Tl", "Tl", "Tl", "Tl", "Tl", "Tl", "Tl", "Tl", "Tl", "Tl", "Tl", "Tl", "Tl", "Tl", "Tl", "Tl", "Tl", "Tl", "Tl", "Tl", "Tl", "Tl", "Tl", "Tl", "Tl", "Tl", "Tl", "Tl", "Tl", "Tl", "Tl", "Tl", "Tl", "Tl", "Tl", "Tl", "Tl", "Tl", "Tl", "Tl", "Tl", "Tl", "Tl", "Tl", "Tl", "Tl", "Tl", "Tl", "Tl", "Tl", "Tl", "Tl", "Tl", "Tl", "Tl", "Tl", "Tl"], "positions_angstrom": [[6.474, 0.1, 5.5], [3.55, 8.37, 5.5], [3.742, 2.054, 5.558], [9.59, 10.324, 5.558], [1.669, 1.827, 5.794], [7.517, 10.097, 5.794], [6.102, 5.756, 5.714], [3.178, 14.026, 5.714], [7.3, 16.518, 5.914], [10.224, 8.248, 5.914], [7.316, 4.133, 5.922], [4.392, 12.403, 5.922], [8.435, 2.392, 5.707], [5.511, 10.662, 5.707], [4.131, 6.4, 6.093], [9.979, 14.67, 6.093], [2.006, 6.178, 6.046], [7.853, 14.448, 6.046], [8.055, 8.102, 6.023], [5.131, 16.372, 6.023], [7.132, 1.166, 7.237], [4.208, 9.436, 7.237], [8.353, 5.175, 7.426], [5.429, 13.445, 7.426], [1.941, 2.932, 7.524], [7.789, 11.202, 7.524], [6.291, 3.176, 7.482], [3.367, 11.446, 7.482], [4.176, 2.817, 7.577], [10.024, 11.087, 7.577], [7.106, 6.943, 7.495], [4.182, 15.213, 7.495], [3.883, 4.915, 7.729], [9.731, 13.185, 7.729], [5.008, 0.78, 7.808], [2.084, 9.05, 7.808], [5.048, 7.526, 7.733], [10.895, 15.795, 7.733], [1.675, 5.075, 7.827], [7.523, 13.345, 7.827], [4.986, 16.536, 9.02], [7.91, 8.266, 9.02], [8.08, 1.842, 9.082], [5.156, 10.112, 9.082], [7.514, 3.982, 9.168], [4.59, 12.252, 9.168], [2.256, 6.555, 9.336], [8.103, 14.825, 9.336], [1.457, 2.078, 9.428], [7.304, 10.348, 9.428], [4.402, 6.202, 9.388], [10.25, 14.472, 9.388], [6.542, 5.849, 9.417], [3.618, 14.119, 9.417], [4.179, 0.147, 9.639], [10.027, 8.417, 9.639], [3.604, 2.296, 9.661], [9.452, 10.566, 9.661], [0.834, 4.162, 9.713], [6.682, 12.432, 9.713], [7.118, 7.364, 10.9], [4.194, 15.634, 10.9], [3.786, 4.893, 11.02], [9.634, 13.163, 11.02], [6.711, 3.374, 11.035], [3.787, 11.644, 11.035], [4.91, 7.481, 11.066], [10.757, 15.751, 11.066], [7.508, 1.314, 11.177], [4.584, 9.584, 11.177], [1.66, 5.449, 11.177], [7.508, 13.719, 11.177], [5.421, 0.905, 11.279], [2.497, 9.175, 11.279], [0.954, 1.244, 11.336], [6.802, 9.514, 11.336], [9.199, 7.261, 11.34], [6.275, 15.531, 11.34], [4.584, 2.961, 11.419], [10.432, 11.231, 11.419], [9.48, 4.231, 12.674], [6.535, 12.516, 12.674], [6.813, 6.231, 12.713], [3.876, 14.513, 12.728], [4.591, 6.065, 12.708], [10.43, 14.343, 12.717], [3.358, 1.904, 12.947], [9.2, 10.179, 12.938], [7.318, 4.13, 12.969], [4.38, 12.407, 12.974], [4.394, -0.005, 12.963], [1.471, 8.266, 12.96], [2.503, 6.359, 13.047], [8.345, 14.628, 13.052], [1.27, 2.184, 13.228], [7.111, 10.467, 13.216], [7.829, 2.027, 13.263], [4.899, 10.307, 13.256], [5.166, 4.02, 13.313], [2.234, 12.298, 13.313], [1.274, 5.29, 14.505], [7.098, 13.57, 14.505], [5.425, 1.0, 14.652], [2.497, 9.285, 14.634], [4.911, 7.036, 14.609], [10.732, 15.317, 14.638], [9.213, 7.366, 14.684], [6.27, 15.64, 14.681], [7.129, 6.951, 14.738], [4.184, 15.22, 14.759], [4.194, 2.819, 14.762], [10.026, 11.095, 14.753], [0.958, 0.791, 14.941], [6.801, 9.061, 14.903], [7.926, 4.873, 14.944], [4.974, 13.146, 14.97], [2.081, 3.36, 14.99], [7.91, 11.642, 14.978], [7.514, 0.906, 15.025], [4.589, 9.171, 15.009], [5.044, 4.145, 16.244], [10.827, 12.441, 16.239], [2.281, 5.985, 16.25], [8.08, 14.266, 16.267], [1.666, 8.132, 16.321], [7.489, 16.4, 16.335], [8.103, 2.384, 16.581], [5.148, 10.646, 16.595], [4.432, 6.216, 16.535], [10.226, 14.502, 16.571], [1.491, 2.052, 16.634], [7.306, 10.311, 16.596], [3.641, 1.726, 16.688], [9.459, 9.987, 16.659], [7.154, 4.273, 16.836], [4.168, 12.521, 16.849], [6.58, 6.434, 16.838], [3.599, 14.706, 16.855], [3.773, 8.241, 16.903], [6.668, -0.004, 16.986], [4.238, 3.317, 18.067], [9.976, 11.589, 18.036], [0.864, 0.795, 18.348], [6.742, 9.022, 18.258], [9.784, 7.501, 18.308], [6.73, 15.739, 18.275], [2.115, 3.365, 18.282], [7.862, 11.614, 18.274], [1.736, 5.45, 18.241], [7.454, 13.688, 18.228], [7.499, 1.296, 18.388], [4.552, 9.492, 18.387], [8.415, 5.065, 18.406], [5.354, 13.308, 18.507], [3.906, 5.471, 18.539], [9.633, 13.723, 18.54], [6.239, 3.058, 18.61], [3.199, 11.297, 18.536], [7.67, 7.149, 18.514], [4.63, 15.393, 18.548], [10.366, 17.599, 21.476], [16.151, 16.681, 20.506], [13.2, 15.516, 21.631], [10.522, 20.801, 20.553], [16.301, 19.87, 21.6], [13.309, 18.718, 20.374], [11.152, 24.166, 21.606], [16.686, 23.095, 20.382], [13.745, 22.018, 21.653], [12.754, 27.749, 21.687], [18.697, 26.955, 20.274], [13.976, 25.088, 20.313], [13.17, 30.936, 20.723], [18.909, 30.119, 21.7], [15.921, 28.749, 20.518], [12.122, 17.136, 24.29], [9.028, 15.985, 24.109], [14.738, 14.953, 24.423], [12.68, 20.396, 24.227], [9.57, 19.334, 24.289], [15.217, 18.217, 24.246], [13.31, 23.839, 24.357], [10.155, 22.598, 24.274], [15.818, 21.662, 24.401], [14.118, 26.956, 24.398], [10.75, 25.991, 24.321], [16.468, 24.808, 23.381], [14.544, 30.326, 24.191], [11.511, 29.216, 24.448], [17.1, 28.18, 24.091], [10.301, 17.592, 27.183], [15.954, 16.49, 27.183], [12.835, 15.387, 27.183], [10.886, 20.9, 27.183], [16.539, 19.798, 27.183], [13.42, 18.695, 27.183], [11.471, 24.208, 27.183], [17.124, 23.106, 27.183], [14.005, 22.003, 27.183], [12.056, 27.516, 27.183], [17.708, 26.414, 27.183], [14.59, 25.311, 27.183], [12.64, 30.824, 27.183], [18.293, 29.722, 27.183], [15.174, 28.619, 27.183], [12.186, 17.225, 29.941], [9.067, 16.122, 29.941], [14.72, 15.019, 29.941], [12.77, 20.533, 29.941], [9.652, 19.43, 29.941], [15.304, 18.327, 29.941], [13.355, 23.841, 29.941], [10.236, 22.738, 29.941], [15.889, 21.635, 29.941], [13.94, 27.149, 29.941], [10.821, 26.046, 29.941], [16.474, 24.943, 29.941], [14.525, 30.457, 29.941], [11.406, 29.354, 29.941], [17.059, 28.251, 29.941]]}, "structure_relaxed_by_DFT": {"cell_angstrom": [[8.772, 0.0, 0.0], [2.924, 16.54, 0.0], [0.0, 0.0, 35.441]], "elements": ["O", "O", "O", "O", "In", "In", "O", "O", "In", "In", "In", "In", "O", "O", "In", "In", "O", "O", "O", "O", "In", "In", "O", "O", "O", "O", "O", "O", "In", "In", "In", "In", "O", "O", "O", "O", "O", "O", "In", "In", "O", "O", "O", "O", "In", "In", "O", "O", "In", "In", "In", "In", "O", "O", "In", "In", "O", "O", "O", "O", "In", "In", "O", "O", "O", "O", "O", "O", "In", "In", "In", "In", "O", "O", "O", "O", "O", "O", "In", "In", "O", "O", "O", "O", "In", "In", "O", "O", "In", "In", "In", "In", "O", "O", "In", "In", "O", "O", "O", "O", "In", "In", "O", "O", "O", "O", "O", "O", "In", "In", "In", "In", "O", "O", "O", "O", "O", "O", "In", "In", "O", "O", "O", "O", "In", "In", "O", "O", "In", "In", "In", "In", "O", "O", "In", "In", "O", "O", "O", "O", "In", "In", "O", "O", "O", "O", "O", "O", "In", "In", "In", "In", "O", "O", "O", "O", "O", "O", "In", "In", "Tl", "Tl", "Tl", "Tl", "Tl", "Tl", "Tl", "Tl", "Tl", "Tl", "Tl", "Tl", "Tl", "Tl", "Tl", "Tl", "Tl", "Tl", "Tl", "Tl", "Tl", "Tl", "Tl", "Tl", "Tl", "Tl", "Tl", "Tl", "Tl", "Tl", "Tl", "Tl", "Tl", "Tl", "Tl", "Tl", "Tl", "Tl", "Tl", "Tl", "Tl", "Tl", "Tl", "Tl", "Tl", "Tl", "Tl", "Tl", "Tl", "Tl", "Tl", "Tl", "Tl", "Tl", "Tl", "Tl", "Tl", "Tl", "Tl", "Tl"], "positions_angstrom": [[6.474, 0.1, 5.5], [3.55, 8.37, 5.5], [3.742, 2.054, 5.558], [9.59, 10.324, 5.558], [1.669, 1.827, 5.794], [7.517, 10.097, 5.794], [6.102, 5.756, 5.714], [3.178, 14.026, 5.714], [7.3, 16.518, 5.914], [10.224, 8.248, 5.914], [7.316, 4.133, 5.922], [4.392, 12.403, 5.922], [8.435, 2.392, 5.707], [5.511, 10.662, 5.707], [4.131, 6.4, 6.093], [9.979, 14.67, 6.093], [2.006, 6.178, 6.046], [7.853, 14.448, 6.046], [8.055, 8.102, 6.023], [5.131, 16.372, 6.023], [7.132, 1.166, 7.237], [4.208, 9.436, 7.237], [8.353, 5.175, 7.426], [5.429, 13.445, 7.426], [1.941, 2.932, 7.524], [7.789, 11.202, 7.524], [6.291, 3.176, 7.482], [3.367, 11.446, 7.482], [4.176, 2.817, 7.577], [10.024, 11.087, 7.577], [7.106, 6.943, 7.495], [4.182, 15.213, 7.495], [3.883, 4.915, 7.729], [9.731, 13.185, 7.729], [5.008, 0.78, 7.808], [2.084, 9.05, 7.808], [5.048, 7.526, 7.733], [10.895, 15.795, 7.733], [1.675, 5.075, 7.827], [7.523, 13.345, 7.827], [4.986, 16.536, 9.02], [7.91, 8.266, 9.02], [8.08, 1.842, 9.082], [5.156, 10.112, 9.082], [7.514, 3.982, 9.168], [4.59, 12.252, 9.168], [2.256, 6.555, 9.336], [8.103, 14.825, 9.336], [1.457, 2.078, 9.428], [7.304, 10.348, 9.428], [4.402, 6.202, 9.388], [10.25, 14.472, 9.388], [6.542, 5.849, 9.417], [3.618, 14.119, 9.417], [4.179, 0.147, 9.639], [10.027, 8.417, 9.639], [3.604, 2.296, 9.661], [9.452, 10.566, 9.661], [0.834, 4.162, 9.713], [6.682, 12.432, 9.713], [7.118, 7.364, 10.9], [4.194, 15.634, 10.9], [3.786, 4.893, 11.02], [9.634, 13.163, 11.02], [6.711, 3.374, 11.035], [3.787, 11.644, 11.035], [4.91, 7.481, 11.066], [10.757, 15.751, 11.066], [7.508, 1.314, 11.177], [4.584, 9.584, 11.177], [1.66, 5.449, 11.177], [7.508, 13.719, 11.177], [5.421, 0.905, 11.279], [2.497, 9.175, 11.279], [0.954, 1.244, 11.336], [6.802, 9.514, 11.336], [9.199, 7.261, 11.34], [6.275, 15.531, 11.34], [4.584, 2.961, 11.419], [10.432, 11.231, 11.419], [9.474, 4.23, 12.658], [6.535, 12.514, 12.66], [6.812, 6.229, 12.7], [3.879, 14.508, 12.712], [4.591, 6.063, 12.714], [10.433, 14.34, 12.722], [3.353, 1.906, 12.929], [9.196, 10.181, 12.924], [7.314, 4.126, 12.978], [4.38, 12.403, 12.982], [4.392, -0.004, 12.968], [1.47, 8.269, 12.966], [2.501, 6.356, 13.031], [8.345, 14.625, 13.036], [1.267, 2.184, 13.235], [7.11, 10.466, 13.225], [7.826, 2.022, 13.252], [4.898, 10.302, 13.247], [5.16, 4.016, 13.303], [2.231, 12.292, 13.303], [1.267, 5.29, 14.496], [7.098, 13.567, 14.5], [5.424, 1.001, 14.628], [2.498, 9.286, 14.616], [4.908, 7.04, 14.592], [10.736, 15.312, 14.619], [9.205, 7.364, 14.667], [6.268, 15.633, 14.667], [7.125, 6.95, 14.74], [4.184, 15.216, 14.76], [4.188, 2.815, 14.759], [10.023, 11.092, 14.754], [0.957, 0.785, 14.921], [6.801, 9.059, 14.895], [7.922, 4.871, 14.936], [4.977, 13.142, 14.958], [2.071, 3.358, 14.971], [7.905, 11.639, 14.963], [7.513, 0.905, 15.027], [4.589, 9.177, 15.016], [5.029, 4.148, 16.222], [10.829, 12.437, 16.224], [2.276, 5.99, 16.223], [8.088, 14.264, 16.246], [1.665, 8.133, 16.311], [7.494, 16.398, 16.322], [8.094, 2.38, 16.566], [5.145, 10.644, 16.582], [4.426, 6.218, 16.522], [10.235, 14.501, 16.563], [1.485, 2.043, 16.627], [7.306, 10.31, 16.601], [3.641, 1.723, 16.66], [9.463, 9.988, 16.639], [7.142, 4.265, 16.833], [4.173, 12.519, 16.848], [6.574, 6.432, 16.821], [3.607, 14.701, 16.843], [3.775, 8.247, 16.889], [6.676, -0.003, 16.944], [4.227, 3.317, 18.052], [9.988, 11.587, 18.031], [0.87, 0.787, 18.308], [6.739, 9.024, 18.247], [9.761, 7.492, 18.273], [6.739, 15.734, 18.251], [2.11, 3.365, 18.253], [7.882, 11.62, 18.253], [1.719, 5.445, 18.21], [7.472, 13.692, 18.216], [7.492, 1.285, 18.383], [4.554, 9.491, 18.395], [8.411, 5.055, 18.396], [5.38, 13.302, 18.48], [3.88, 5.472, 18.508], [9.644, 13.729, 18.529], [6.228, 3.08, 18.576], [3.207, 11.309, 18.532], [7.65, 7.135, 18.52], [4.633, 15.386, 18.552], [10.409, 17.612, 21.448], [16.23, 16.794, 20.392], [13.323, 15.561, 21.619], [10.453, 20.769, 20.529], [16.243, 19.902, 21.622], [13.292, 18.7, 20.329], [11.051, 24.166, 21.59], [16.694, 23.111, 20.312], [13.713, 22.053, 21.604], [12.829, 27.772, 21.685], [18.748, 26.964, 20.276], [13.901, 25.096, 20.266], [13.318, 30.973, 20.67], [19.067, 30.221, 21.638], [15.995, 28.761, 20.504], [12.13, 17.102, 24.253], [9.002, 15.933, 23.973], [14.738, 14.871, 24.401], [12.743, 20.363, 24.194], [9.59, 19.335, 24.216], [15.257, 18.179, 24.274], [13.37, 23.87, 24.282], [10.193, 22.612, 24.267], [15.864, 21.73, 24.336], [14.226, 26.929, 24.372], [10.761, 25.985, 24.291], [16.488, 24.82, 23.072], [14.553, 30.283, 24.119], [11.531, 29.177, 24.413], [17.143, 28.16, 23.745], [10.284, 17.6, 27.074], [15.937, 16.498, 27.074], [12.818, 15.395, 27.074], [10.869, 20.908, 27.074], [16.522, 19.806, 27.074], [13.403, 18.703, 27.074], [11.454, 24.216, 27.074], [17.107, 23.114, 27.074], [13.988, 22.011, 27.074], [12.039, 27.524, 27.074], [17.691, 26.422, 27.074], [14.573, 25.319, 27.074], [12.623, 30.832, 27.074], [18.276, 29.73, 27.074], [15.157, 28.627, 27.074], [12.168, 17.233, 29.832], [9.05, 16.13, 29.832], [14.702, 15.027, 29.832], [12.753, 20.541, 29.832], [9.634, 19.438, 29.832], [15.287, 18.335, 29.832], [13.338, 23.849, 29.832], [10.219, 22.746, 29.832], [15.872, 21.643, 29.832], [13.923, 27.157, 29.832], [10.804, 26.054, 29.832], [16.457, 24.951, 29.832], [14.508, 30.465, 29.832], [11.389, 29.362, 29.832], [17.042, 28.259, 29.832]]}, "work_of_adhesion_is_capped": "The calculated work to part is larger than the metal's own work of cohesion, so the work of adhesion is the latter. The work to part is the interface's, and a margin of under about 0.1 J/m² doesn't settle which would break first.", "notes_on_the_results": {"known_limit": "The work to part is the strained film's, while the metal's surface energy is the unstrained one. The contact angle, the cap on the work of adhesion and any interface energy therefore mix the two, and may be biased where the strain changes the film's area by over 5%, as it does in this cell. The size of that bias wasn't calculated. The size of a negative barrier is unsure. Such a value says only that this method finds no barrier, with r²SCAN+rVV10's Fermi level above even HSE06's bulk conduction edge. Electrons can then enter the ceramic and bend its bands over 1 to 3 nm, so the value depends on the depth at which it's read, which here is the middle of a thin slab. On TiO₂ and titanates, and less so on NaTaO₃ and WO₃, a negative value may come more from the line-up than from bending, as it depends on which atoms place the edge. Which atoms place the edge correctly wasn't established.", "warnings": ["The first layer's atoms have moved sideways against one another by 0.6 Å in rms, so that layer has turned or rearranged under the rest of the film, and the results are for that structure. In PET-MAD this placing takes 0.83 J/m² to part, against a median of 0.82 for all 16.", "In every placing that PET-MAD tried, some atom left its layer, so this interface is not abrupt."]}, "run_times": ["search of a film's placings with PET-MAD (220 atoms): 213 s on 16 vCPUs (AMD EPYC).", "r²SCAN+rVV10 relaxation of a slab (220 atoms): 410 s on 60 vCPUs (AMD EPYC).", "r²SCAN+rVV10 relaxation of a slab, 4 runs (60 to 160 atoms): 105 to 860 s each on 16 vCPUs (AMD EPYC, Intel Xeon).", "r²SCAN+rVV10 levels of a slab (220 atoms): 102 s on 60 vCPUs (AMD EPYC)."]}